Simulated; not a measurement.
{"formula": "Sr2VO4", "space_group": "Pna2_1", "property": "band gap", "method": {"name": "HSE06, without phonons or spin–orbit coupling", "program": "dft", "known_error": "In our tests on seven magnetic oxides of Ti or V, HSE06's gap was 0.9 to 2.2 eV wider than the measured one."}, "notes": ["Excitations within a partly filled d shell can absorb light far below this gap.", "Coordinates of k are in the reciprocal axes of the conventional cell.", "The remaining notes are on the crystal's structure and ground state.", "r²SCAN+U can choose the wrong magnetic order, or give one to a crystal that really has none.", "A U can give moments to a compound with one d electron that really has none, as it does the metal SrVO₃, and VO₂, whose ions really pair."], "caution": "The crystal's structure or ground state is in some doubt; see the notes after the results.", "structure": {"cell": {"a": 14.03, "b": 5.805, "c": 10.136}, "sites": [["Sr", "4a", 0.0493, 0.2311, 0], ["Sr", "4a", 0.1205, 0.1903, 0.3569], ["Sr", "4a", 0.1301, 0.7292, 0.778], ["Sr", "4a", 0.2049, 0.6919, 0.1333], ["V", "4a", 0.0283, 0.2754, 0.6471], ["V", "4a", 0.2227, 0.6974, 0.4886], ["O", "4a", 0.0273, 0.4695, 0.2174], ["O", "4a", 0.012, 0.0647, 0.7693], ["O", "4a", 0.046, 0.7837, 0.0047], ["O", "4a", 0.1384, 0.3854, 0.5845], ["O", "4a", 0.1222, 0.8641, 0.5362], ["O", "4a", 0.2089, 0.4501, 0.9251], ["O", "4a", 0.1992, 1.14, 0.1315], ["O", "4a", 0.2426, 0.5074, 0.3535]], "relaxed_in": "r²SCAN+U (U = 1 eV on V)", "starting_structure": "a calculated one from the Materials Project"}, "values": {"band_gap_eV": 2.73, "gap_type": "direct", "valence_top_at": "Γ", "conduction_bottom_at": "Γ", "least_direct_gap_eV": 2.73, "sizes_of_the_largest_moments_within_atomic_spheres_μB": {"V": 0.72}}, "measured": ["Measured on Sr2VO4 (I4/mmm): band gap 0.2 eV (film, optical conductivity)."], "ground_state": {"method": "r²SCAN+U", "program": "dft", "energy_above_hull_meV_per_atom": 8, "band_gap_eV": 1.13, "magnetic_order": "antiferromagnetic"}, "notes_on_the_results": {"notes": ["The valence bands are as high at the zone-boundary point k = (0.5, 0, 0), to within 0.01 eV.", "The remaining notes are on the crystal's structure and ground state.", "The crystal's relaxation moved far from the starting structure.", "Another structure of this formula, a measured one (COD 1008477) in space group I4/mmm, lies 8 meV per atom below the crystal."]}, "run_times": {"this_property": ["HSE06 single point with band energies (56 atoms, 8 k-points, bands at 2 k-points, spin-polarised): 2.4 min on 32 vCPUs (AMD EPYC)."]}}